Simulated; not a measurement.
{"formula": "MoSe2", "space_group": "P-6m2", "property": "refractive index and optical absorption", "method": {"name": "r²SCAN+rVV10 by independent particles, moved to HSE06's gap, without excitons, local fields, phonons or spin–orbit coupling", "program": "dft", "known_error": "In our tests on 54 crystals with direct gaps over 1.2 eV, it missed the refractive index measured below the gap by 3% on average, while Abbe numbers were about a quarter too high, and absorption near the edge was often only half the measured."}, "notes": ["Local fields would lower the index and the absorption most for light polarised perpendicular to its layers. In our tests on four layered semiconductors, that index less the one within the layers was 0.2 to 0.6 too high, so a large birefringence may be half the real one, and a small one many times too small or of the wrong sign.", "The onsets share the error of HSE06's gap. In our tests on 150 semiconductors to which it gave 1 to 4 eV, HSE06 missed the measured gap by 0.3 eV on average, and was up to about 1 eV too narrow in ionic ones."], "caution": "Some of these results are doubtful; see the notes after them.", "values": {"refractive_index_at_long_wavelengths": 3.53, "electronic_permittivity": 12.5, "refractive_index_at_589_nm": 4.27, "refractive_index_at_589_nm_by_polarisation": {"across c": 4.7, "along c": 3.3}, "birefringence_at_long_wavelengths": 0.774, "birefringence_at_589_nm": 1.395, "abbe_number": null, "onset_of_direct_absorption_at_1_per_μm_eV": 1.84, "onset_above_band_gap_eV": 0.36, "onset_of_direct_absorption_at_10_per_μm_eV": 1.96, "direct_absorption_at_589_nm_per_μm": 14, "efficiency_of_an_ideal_solar_cell_0.5_μm_thick_by_direct_absorption_percent": 19.9}, "measured": ["Measured on MoSe2 (2H, P63/mmc): electronic permittivity 17.1 (in the basal plane, infrared reflectivity).", "Measured on MoSe2 (2H, P63/mmc): refractive index 4.8 (at 630 nm, Kramers-Kronig reflectivity).", "Measured on MoSe2 (2H, P63/mmc): refractive index 4.22 (single crystal, in the basal plane, 77 K, long-wavelength limit, n-type).", "Measured on MoSe2 (P63/mmc): refractive index 4.22.", "Measured on MoSe2 (2H, P63/mmc): refractive index 4.83 (at 750 nm, Kramers-Kronig reflectivity).", "Measured on MoSe2 (layered, uniaxial, P63/mmc): refractive index 4.21 (at 1550 nm, in the basal plane, spectroscopic ellipsometry).", "Measured on MoSe2 (layered, uniaxial, P63/mmc): size of the birefringence 1.44 (at 1550 nm, optically negative, spectroscopic ellipsometry)."], "structure": {"cell": {"a": 3.304, "c": 20.25}, "sites": [["Mo", "1a", 0, 0, 0], ["Mo", "2h", "1/3", "2/3", 0.3233], ["Se", "2g", 0, 0, 0.2414], ["Se", "2g", 0, 0, 0.4051], ["Se", "2h", "1/3", "2/3", 0.0819]], "relaxed_in": "r²SCAN+rVV10", "starting_structure": "a calculated one from the Alexandria database"}, "ground_state": {"method": "r²SCAN+rVV10", "program": "dft", "energy_above_hull_meV_per_atom": 8, "magnetic_order": "none"}, "notes_on_the_results": {"notes": ["Every transition is moved up by 0.34 eV, which makes the least direct gap 1.84 eV, as in HSE06. The band gap in HSE06 is 1.49 eV, and without phonons nothing is absorbed between the two.", "The transition across r²SCAN+rVV10's least direct gap, at H, is allowed: its Kane energy 2|p|²/m is 2.11 eV, as a mean over polarisations (3.2 across c and 0.00 along c). That is summed over the 3 transitions within about 0.03 eV of the lowest. Another strong transition lies only 0.11 eV higher, and isn't counted.", "Some polarisation reaches 1 per μm at 1.84 eV, and at 2.53 eV all of them do, a spread of 0.68 eV. By axis, it is first reached at 1.84 eV across c and 2.53 eV along c.", "Up to 9 eV, the mean ε₂, smoothed, has peaks of 18 at 3.3 eV and 15 at 5.0 eV.", "Light of 589 nm lies above the direct gap, so the index there is the real part of a complex one, which we haven't tested and which can change fast with the wavelength. The mean index rises by 0.3467 from 656 to 486 nm, for an Abbe number of 9.4, which doesn't count, since the crystal absorbs at or near those wavelengths.", "Sunlight (AM1.5G) offers 29.4 mA/cm² above the band gap of 1.49 eV, of which a film 500 nm thick on a mirror, with no reflection at its front, absorbs 18.4 by direct transitions. With only the radiative loss of a perfect absorber with that gap, a film's efficiency would be 19.9%. With so indirect a gap a real film also absorbs with a phonon's help, as silicon does, and could be far more efficient.", "The remaining notes are on the crystal's structure and ground state.", "The crystal lies 8 meV per atom above another structure of this formula, one from the Materials Project in space group R3m.", "At its size, the gap in r²SCAN+rVV10 is typically 20 to 40% too narrow, by our tests, and can be under half the real one."]}, "run_times": {"this_property": ["HSE06 single point with band energies (9 atoms, 128 k-points, bands at 3 k-points): 25 s on 16 vCPUs (AMD EPYC).", "r²SCAN+rVV10 single point with independent-particle optics, 2 runs (9 atoms, 162 k-points): 24 s (1 k-point for the optics, 31 empty bands) and 5.2 min (52 empty bands) on 4 vCPUs (AMD EPYC).", "Together these used 29 vCPU-minutes."]}}